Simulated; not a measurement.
{"formula": "Sr3Ag", "space_group": "P4/mmm", "property": "orbital make-up of the electronic states", "method": {"name": "r²SCAN, with Löwdin's projections of the states", "program": "our DFT code", "known_error": "In our tests on 61 crystals, our DFT code and VASP agreed within 0.05 eV on a centre and 1 point on a share nine times in ten, but another choice of orbitals often changes a share by 10 to 60% of itself, and typically moves a centre by 0.1 eV, or by 0.3 for an early metal's d and 0.7 for a metal's p."}, "notes": ["Our DFT code projects the states on free atoms' orbitals, made orthogonal by Löwdin's method, and our own script averages over energy, so counts and shares are approximate.", "A shell's centre is the mean energy of the middle 80% of its filled states, over all its element's atoms, and its marks are the means around their 10% and 90% points. Its count includes its share of the bonds, so a formally empty shell has one too.", "Energies are from the Fermi level, and states are counted down to −12 eV. A shell may have gaps between its marks, so its centre is a mean and needn't be a level. Weight in a distant band can pull a mark far out, and the centre too.", "Densities of states are of both spins, and are converged to about 5%, except beside narrow peaks and in dips. Those at the Fermi level are averaged over about 0.1 eV, so beside a steep edge they take in its tail.", "The rest of the states lies in shells that aren't named, such as most elements' outer s, or in no orbital, as between the atoms. Most metals' empty p shells aren't projected on, so their neighbours' counts and shares take in part of that weight.", "The empty d shell of Sr is projected on for the shares, and not for the counts.", "The d shell of Sr is wide enough to take in part of the neighbours' states, so its weight at the Fermi level can be too high."], "values": {"filled_shells": {"Ag 4d": {"electrons_per_atom": 9.9, "centre_eV": -4.88, "lower_mark_eV": -5.0, "upper_mark_eV": -4.7}}, "states_at_the_fermi_level_per_eV_per_atom": 0.55, "mean_states_per_eV_per_atom_in_ranges_from_the_fermi_level": {"−1.5 to 0 eV": 0.61, "−0.3 to 0 eV": 0.68, "0 to 0.3 eV": 0.79, "0 to 1.5 eV": 1.17}, "shares_at_the_fermi_level_percent": {"Sr 4d": 70, "Ag 4d": 1, "the rest": 29}, "states_at_the_fermi_level_per_eV_per_atom_of_its_element": {"Sr 4d": 0.52, "Ag 4d": 0.022}}, "structure": {"cell": {"a": 4.007, "c": 10.49}, "sites": [["Sr", "1a", 0, 0, 0], ["Sr", "2h", 0.5, 0.5, 0.3212], ["Ag", "1b", 0, 0, 0.5]], "relaxed_in": "r²SCAN", "starting_structure": "a calculated one from the Alexandria database"}, "ground_state": {"method": "r²SCAN", "program": "our DFT code", "energy_above_hull_meV_per_atom": null, "magnetic_order": "antiferromagnetic"}, "notes_on_the_results": {"notes": ["Within 1.5 eV of the Fermi level the density of states, per eV and atom and averaged over about 0.1 eV, is highest (1.58) at +1.30 eV. Within 1.5 eV of the Fermi level it is lowest (0.43) at −1.30 eV.", "The remaining notes are on the crystal's structure and ground state.", "The spin density's absolute value adds up to 1.24 μB per formula unit, and the moments within atomic spheres, without their signs, to 0.04. Before it's relaxed, this state lies 8.9 meV per atom below the one without spin. Another pattern of the spins is too close in energy to rank, so the pattern is in doubt, and with it the bands near the Fermi level. DFT often gives a metal weak moments that the real one lacks, so this one's may not be real.", "The energy above the hull has no value, since the competing phases weren't searched for spins that no one atom holds, which could lower them too. Another structure of this formula, one from Alexandria in space group Pnma, lies 36 meV per atom below the crystal's state without spin."]}, "run_times": {"this_property": ["Our DFT code, r²SCAN single point with density of states, 2 runs (4 atoms, 324 k-points, 1,792-point k-mesh for the density of states, spin-polarised): 2.2 to 2.3 min each on 4 vCPUs (Intel Xeon).", "Our DFT code, r²SCAN single point with density of states, 2 runs (4 atoms, 324 k-points, 1,792-point k-mesh for the density of states, spin-polarised): 61 to 67 s each on 16 vCPUs (Intel Xeon).", "Together these used 52 vCPU-minutes.", "Of these, the runs added for the analysis of the shells (methods run: r²SCAN) used 25 vCPU-minutes.", "Of these, the runs added for the analysis of the Fermi level (methods run: r²SCAN) used 27 vCPU-minutes.", "A calculation may also rest on runs that weren't added for it."]}}